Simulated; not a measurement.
{"formula": "BaCaHfZrO6", "space_group": "F-43m", "property": "elastic stiffness", "method": {"name": "r²SCAN, from the stresses under small strains with the atoms relaxed, at 0 K", "program": "dft", "known_error": "In our tests of r²SCAN on semiconductors and insulators without moments, the bulk modulus was typically 6% from the measured one (167 crystals), and the shear modulus 4%, mostly too high (57)."}, "notes": ["The values leave out spin–orbit coupling.", "The remaining notes are on the crystal's structure and ground state.", "The gap in r²SCAN is typically 20 to 30% too narrow, by our tests."], "caution": "Some of these results are doubtful; see the notes after them.", "structure": {"cell": {"a": 8.292}, "sites": [["Ba", "4a", 0, 0, 0], ["Ca", "4b", 0.5, 0.5, 0.5], ["Hf", "4c", 0.25, 0.25, 0.25], ["Zr", "4d", 0.75, 0.75, 0.75], ["O", "24g", 0.0009, 0.25, 0.25]], "relaxed_in": "r²SCAN", "starting_structure": "a calculated one from the Materials Project"}, "values": {"bulk_modulus_GPa": null, "shear_modulus_GPa": null, "young_modulus_GPa": null, "poisson_ratio": null, "elastically_stable": null, "elastic_constants_GPa": null, "density_g_per_cm3": 6.33}, "ground_state": {"method": "r²SCAN", "program": "dft", "energy_above_hull_meV_per_atom": 102, "magnetic_order": "none"}, "notes_on_the_results": {"notes": ["A strain of about 1% moves atoms by up to 0.54 Å, and that cell ends about 24 meV per atom below the relaxed crystal. So the crystal is unstable, or only a small barrier keeps it from a lower structure, and there are no reliable elastic constants. Atoms of the site Ca move furthest, one of them roughly along b, under the strain ε₂ = +1%, ε₅ = +1.5%.", "A linear fit to the stresses all the same gives, in GPa, C₁₁ = 302, C₁₂ = 88.6, C₄₄ = 76.9 (atoms relaxed under strains of about 1%). Hill's mean of those gives a bulk modulus of 160 GPa and a shear modulus of 87.7 GPa. These numbers may be far off, and don't count as results.", "That fit includes the lower structure's stress, so its numbers aren't this crystal's."]}, "run_times": {"this_property": ["r²SCAN relaxation in a fixed cell for the elastic constants, 2 runs (10 atoms, 5×5×5 k-mesh): 35 s (8 steps) and 40 s (9 steps) on 4 vCPUs (AMD EPYC)."]}}